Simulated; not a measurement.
{"molecule": "PtBr2", "what": "The cross section and rate for the ionisation of platinum dibromide by electrons, with its polarisability, in the gas", "formula": "Br2Pt", "about": "Each species is calculated as one molecule in vacuum, in its lowest form found. Molecules are chosen to fill series, and some have never been made.", "series": ["The ions of MBr2, in the gas", "The ions of PtX2, in the gas", "The ions of PtBrₙ, in the gas", "The ions of PtBr2(CO)ₙ, in the gas"], "method": {"structure": "The lowest form found of the neutral, a triplet, from starts that the learned potential OrbMol-v2 proposed. It was relaxed in ωB97X-D3(BJ), in PySCF.", "cross_section": "The binary-encounter-Bethe (BEB) model of Kim and Rudd (Phys. Rev. A 50, 3954), a formula with no fitted constant, on the binding and kinetic energies of Hartree–Fock orbitals from PySCF 2.15.1. Those are in def2-TZVP. The level with the largest share (89%) of the orbital that ωB97X-D3(BJ)'s ion lacks is moved to ωB97M-V's vertical ionisation energy, as is any that lies above that, and the others keep Hartree–Fock's energies, which are often too deep. The rates depend strongly on those levels, so they're rougher than the peak. It's the total over all the ions that a collision gives, but leaves out excitation followed by autoionisation. Orbitals of like energies are listed together. Atoms beyond Ne have that basis uncontracted, and SBKJC core potentials, after Huo and Kim (Chem. Phys. Lett. 319, 576). Ionisation from those cores is left out.", "on_G₀W₀'s_levels": "The same sum, on ωB97X-D3(BJ)'s orbitals in that basis, with their binding energies from PySCF's G₀W₀ (density-fitted, by analytic continuation), and with no level moved. Each estimates a band of the photoelectron spectrum, without spin–orbit coupling, though beyond about 20 eV a real band often breaks up into satellites. Levels that DFT puts deeper than 40 eV only keep DFT's energies, and are marked so. A level's make-up is Löwdin's, in the free atoms' orbitals. Each spin has levels of its own, which only roughly stand for the ion's multiplets.", "dipole_and_polarisability": "ωB97M-V without its VV10 term, in PySCF, with all electrons in x2c-TZVPPall and diffuse functions. The polarisability is the electronic part alone, from the dipole in small static fields."}, "checks_against_measurements": ["On 1 measured peak cross section of a transition metal's compound, BEB on Hartree–Fock's levels is off by 0.30 Å² (2.0%), but that is too few to judge. BEB on G₀W₀'s levels is off by 9.7%.", "The rates, and the cross sections away from the peak, aren't checked.", "On 23 measured first photoelectron bands of transition metals' compounds (mostly closed shells), G₀W₀ is off by a mean of 0.25 eV (2.6%) and at most 0.7 eV, which passes the limit of 5% that was set beforehand. Their deeper levels aren't checked.", "On 16 measured polarisabilities (of hydrides, halides, three metallocenes and OsO4), ωB97M-V is off by a mean of 0.31 Å³ (3.6%), which passes the limit of 6% that was set beforehand, as do its trends. It had no case like this one, so this counts as unchecked."], "vertical_ionisation_energy_eV": {"ωB97M-V": 10.1, "PBE0-D3(BJ)": 9.9, "r²SCAN-D4": 9.95, "B2GP-PLYP-D3(BJ)": 10.09, "CCSD(T)": 10.13}, "Hartree–Fock_orbitals_[binding_eV,kinetic_eV,electrons]": [[11.3, 27.2, 2], [11.5, 17.1, 2], [11.9, 34.8, 1, "moved to the ionisation energy"], [12.2, 34.1, 1], [12.4, 17.8, 2], [12.5, 21.1, 3], [12.7, 21.6, 1], [13.7, 64.7, 2], [15.2, 66.6, 2], [16.8, 40.5, 1], [17.7, 59.5, 2], [17.8, 43.9, 1], [27.9, 14.4, 1], [28.5, 14.5, 2], [29.1, 14.9, 1], [72.0, 64.5, 3], [75.3, 64.0, 2], [77.1, 64.1, 1], [122.7, 49.4, 1], [125.5, 48.9, 1]], "BEB_cross_section_Å²": {"12 eV": 0.249, "15 eV": 2.03, "20 eV": 5.12, "30 eV": 9.01, "50 eV": 11.9, "70 eV": 12.3, "100 eV": 11.8, "200 eV": 9.26, "500 eV": 5.4, "1000 eV": 3.27}, "its_peak": {"eV": 68, "Å²": 12.3}, "BEB_rate_coefficient_for_Maxwellian_electrons_m³_per_s": {"kT = 2 eV": {"value": 2.7e-16, "with_the_methods'_highest_and_lowest_ionisation_energies": [2.7e-16, 2.8e-16]}, "kT = 3 eV": {"value": 2.5e-15, "with_the_methods'_highest_and_lowest_ionisation_energies": [2.5e-15, 2.6e-15]}, "kT = 5 eV": {"value": 1.7e-14, "with_the_methods'_highest_and_lowest_ionisation_energies": [1.7e-14, 1.8e-14]}, "kT = 10 eV": {"value": 9.1e-14, "with_the_methods'_highest_and_lowest_ionisation_energies": [9.1e-14, 9.1e-14]}}, "on_G₀W₀'s_levels": {"G₀W₀_levels_[binding_eV,kinetic_eV,electrons,make-up]": [[10.2, 36.6, 2, "74% Br 4p, 26% Pt 5d"], [10.3, 39.2, 1, "45% Pt 5d, 35% Pt 6s"], [10.6, 39.3, 1, "43% Pt 5d, 34% Pt 6s"], [10.6, 63.2, 2, "100% Pt 5d"], [10.9, 17.5, 2, "98% Br 4p"], [11.4, 64.2, 2, "100% Pt 5d"], [11.8, 18.1, 2, "99% Br 4p"], [12.1, 21.7, 2, "98% Br 4p"], [12.1, 27.9, 2, "64% Br 4p, 36% Pt 5d"], [13.8, 47.7, 2, "74% Pt 5d, 26% Br 4p"], [14.8, 33.8, 1, "53% Br 4p, 36% Pt 5d"], [15.2, 35.6, 1, "50% Br 4p, 40% Pt 5d"], [24.3, 14.7, 2, "99% Br 4s"], [24.8, 14.7, 2, "84% Br 4s"], [64.7, 64.7, 5, "100% Pt 5p", "DFT's"], [66.7, 64.3, 1, "99% Pt 5p", "DFT's"], [111.0, 50.3, 2, "99% Pt 5s", "DFT's"]], "BEB_cross_section_Å²": {"12 eV": 0.701, "15 eV": 3.18, "20 eV": 6.88, "30 eV": 11.3, "50 eV": 14.4, "70 eV": 14.7, "100 eV": 14.0, "200 eV": 10.9, "500 eV": 6.28, "1000 eV": 3.78}, "its_peak": {"eV": 66, "Å²": 14.7}, "BEB_rate_coefficient_for_Maxwellian_electrons_m³_per_s": {"kT = 2 eV": 4.6e-16, "kT = 3 eV": 3.8e-15, "kT = 5 eV": 2.4e-14, "kT = 10 eV": 1.2e-13}, "agreement": "Its first level, at 10.24 eV, is 1% above ωB97M-V's vertical ionisation energy without its spin–orbit shift. Its peak is 19% above that on Hartree–Fock's levels, and its rate at kT = 3 eV is 53% above theirs."}, "in_ωB97M-V": {"dipole_moment_D": 0.0, "mean_polarisability_Å³": 13.5}, "atoms_in_ωB97X-D3(BJ)_Å": "Pt 0.000 0.000 0.000; Br 2.144 -0.176 0.774; Br -2.144 0.176 -0.774", "run_times": ["ωB97X-D3(BJ) relaxations of a neutral species, with its vibrations, and its single points in four functionals and with spin–orbit coupling, and its ions at that structure, its Hartree–Fock orbitals and its dipole in small fields, in PySCF (3 atoms): 760 s on 4 vCPUs (AMD EPYC).", "ωB97X-D3(BJ) single points of a neutral and its cation, with the neutral's Hartree–Fock orbitals and G0W0 levels, in PySCF (3 atoms): 109 s on 4 vCPUs (AMD EPYC)."]}